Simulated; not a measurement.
{"formula": "Zn4Se3S", "space_group": "R3m", "property": "point defect", "of": {"defect": "Li on Zn's site", "site": ["Zn", "3a", 0, 0, 0.7448]}, "method": {"name": "r²SCAN supercell at one k-point, searched from several starting structures in PBEsol, corrected for its size, and set against HSE06's band edges", "program": "VASP 6.6.1, with our DFT code for the band edges and the permittivity, and pydefect 0.10.1 for the correction", "known_error": "Twenty-four acceptors' levels were 0.26 eV from measured ones on average, and mostly too deep; formation energies were 0.5 eV off for Schottky and Frenkel pairs, nearly all in halides, and a like calculation of neutral oxygen vacancies was 0.8 eV off."}, "notes": ["The remaining notes are on the crystal's structure and ground state.", "The gap in r²SCAN is typically 20 to 30% too narrow, by our tests."], "caution": "Some of these results are doubtful; see the notes after them.", "values": {"host_band_gap_eV": 2.47, "stable_charges": [0, -1], "transition_levels": [{"charges": "0/-1", "above_valence_band_eV": 0.11, "below_conduction_band_eV": 2.36, "kind": "shallow acceptor"}], "formation_energy_with_fermi_level_at_valence_band_top_eV": {"0": 0.86, "-1": 0.97}, "formation_energy_with_fermi_level_in_mid_gap_eV": -0.27, "growth_for_these_energies": {"favours_the_defect": "most", "chemical_potentials_from_elements_at_0_K_eV": {"Li": -2.14, "Zn": -1.7}, "in_equilibrium_with": ["the phases into which the crystal would decompose, in its place", "elemental Se", "solid ZnSe from the Materials Project", "solid Li₂Se from the Materials Project"]}}, "structure": {"cell": {"a": 3.957, "c": 38.791}, "sites": [["Zn", "3a", 0, 0, 0], ["Zn", "3a", 0, 0, 0.2482], ["Zn", "3a", 0, 0, 0.4966], ["Zn", "3a", 0, 0, 0.7448], ["Se", "3a", 0, 0, 0.3114], ["Se", "3a", 0, 0, 0.5598], ["Se", "3a", 0, 0, 0.8081], ["S", "3a", 0, 0, 0.0602]], "relaxed_in": "r²SCAN", "starting_structure": "a calculated one from the Alexandria database"}, "ground_state": {"method": "r²SCAN", "program": "our DFT code", "energy_above_hull_meV_per_atom": 9, "magnetic_order": "none"}, "notes_on_the_results": {"notes": ["Charges from +1 to −1 were calculated, in a supercell of 56 atoms whose images lie 10.5 Å apart. There, at one mean-value k-point, away from Γ, VASP relaxed twelve defect structures with PBEsol, and then, with r²SCAN, the best at each charge that the defect held. A relaxation stops, often at its first step in the second functional, once it is predicted to gain under 4 meV more in the first or 8 meV in the second, and that gain is counted. One that runs out of steps may have up to 50 meV left. The size correction (after Kumagai and Oba) uses a static permittivity of 9.2 to 9.3 by axis. Of three sites it is on the one that is lowest at a charge of −1, by 0.28 and 0.29 eV in PBEsol. Its other charges were started only there, and on another site its levels may differ. Of the four sites that Zn has, only three were calculated.", "Aligned by the mean electrostatic potential, HSE06's valence-band top lies 0.35 eV below r²SCAN's, and its conduction-band bottom 0.22 eV above r²SCAN's, whose gap is 1.91 eV with the supercell's settings. Unless it is said below, a deep level stays put while those edges move, so its depth changes by that edge's shift.", "The level (0/−1) is shallow: no deeper state of its hole was found by a search that began in PBEsol, and a hydrogen-like model with a calculated band mass of 0.67 free-electron masses binds it by roughly 0.11 eV.", "At a charge of −1, it has 3 S at 2.46 Å and 1 Se at 2.52 Å, where Zn had 3 S at 2.39 Å and 1 Se at 2.46 Å.", "These energies put the crystal 9 meV per atom above its competing phases of other formulas, which is within the functional's error, so it is taken as level with them, which narrows the chemical potentials' range or fixes them.", "With the Fermi level at the valence-band top, the formation energy is 1.66 eV at a charge of +1. By these runs that charge is never stable, and in a larger cell the defect may not keep it.", "With the Fermi level less than 1.51 eV below the conduction-band bottom its energy is below zero, so it would form until it had pushed the Fermi level back.", "Only the nearest neighbours are listed, so longer bonds may be left out. HSE06 often makes so wide a gap too narrow, by a few tenths of an eV or, in the widest, by over 2 eV, so levels may lie further from one edge or both than is given, and one just inside the true gap may be missed. The edges' error also passes into the formation energies of charged states, and of those with a shallow or localised carrier."]}, "run_times": {"this_property": ["Our DFT code, r²SCAN single point (8 atoms, 64 k-points): 6 s on 4 vCPUs (Intel Xeon Platinum 8488C).", "Our DFT code, HSE06 single point (8 atoms, 64 k-points): 29 s on 16 vCPUs (AMD EPYC).", "Our DFT code, r²SCAN single point with band energies (8 atoms, 121 k-points, bands at 4 k-points): 11 s on 4 vCPUs (Intel Xeon Platinum 8488C).", "Our DFT code, r²SCAN DFPT Γ-point phonons, permittivity and Born charges with their ground state (8 atoms, 100 k-points, further k-points of its own for the field's response): 3.2 min on 4 vCPUs (AMD EPYC 7R32).", "pydefect, finite-size charge corrections, 11 runs: 2 to 3 s each on 4 vCPUs (AMD EPYC), summing to 25 s.", "Its runs, timed or not, include those on the perfect crystal, and any on an element, but not those behind its hull of competing phases."]}}